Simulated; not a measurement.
{"series": "recombinative desorption, as the face changes (reaction: H* + H* → H₂(g); crystal: 4H-SiC; cover of the other sites: H; site: an atom of a step's edge and a top atom bonded to it)", "what_changes": "the face", "about": "These values are gathered from the members' own records, and the series may have further members that aren't given here. A pair of members is compared in the methods that have both. The methods disagree on it if two put it in opposite orders, each by more than any stated margin, and it's otherwise too close to tell if one is within that margin. Signs are counted likewise. A percentage is null where the mean size is within the margin. Agreement between methods doesn't show that they're right.", "quantities": [{"quantity": "the barrier from the lowest earlier minimum on the surface to the saddle, in eV", "methods_and_checks": ["Plane-wave PAW DFT on slabs in the DFT code, with no zero-point terms. A learned potential proposed the structures, r²SCAN+rVV10 converged them, and any other method is a single point on those. This sort of step missed our check against measurements. Against 6 measured barriers to the desorption of H₂ from Si, Ge and diamond, and of HCl and HBr from Ge, with zero-point terms added and the lowest of our mechanisms for each, r²SCAN+rVV10 was off by 0.33 eV on average (15% of their mean size), and too high in 4. On the same structures the error was 0.34 eV (15%) in HSE06-D3(BJ), 0.43 eV (19%) in rev-vdW-DF2, 0.49 eV (21%) in RPBE. Of 8 differences over 0.3 eV between those cases, r²SCAN+rVV10 had the right sign in 8, and was off by 0.63 eV (39%) on average. Most of the references rest on desorption peaks with an assumed prefactor, and are uncertain by about 15%. The largest misses, on diamond, are each for one mechanism. RPBE has no dispersion term, so can put a state that dispersion binds, as it does a large adsorbed molecule, far too high. The methods' agreement is therefore also counted without it."], "members": [{"member": "(000-1) with bilayer steps, at an atom of a step's edge and a top atom bonded to it (Si–H and C–H)", "r²SCAN+rVV10": 3.41, "HSE06-D3(BJ)": 3.45, "rev-vdW-DF2": 3.31, "RPBE": 3.29, "ωB97M-V": 3.64}, {"member": "(0001) with bilayer steps, at an atom of a step's edge and a top atom bonded to it (C–H and Si–H)", "r²SCAN+rVV10": 3.43, "HSE06-D3(BJ)": 3.46, "rev-vdW-DF2": 3.33, "RPBE": 3.31, "ωB97M-V": 3.65}], "agreement": {"margin": 0.03, "all methods but RPBE": {"on_each_member's_sign": {"agree": 2, "disagree": 0}, "on_each_pair's_order": {"agree": 0, "disagree": 0, "too_close_to_tell": 1}}, "all methods": {"on_each_member's_sign": {"agree": 2, "disagree": 0}, "on_each_pair's_order": {"agree": 0, "disagree": 0, "too_close_to_tell": 1}}, "HSE06-D3(BJ) against r²SCAN+rVV10": {"on_each_member's_sign": {"agree": 2, "disagree": 0}, "on_each_pair's_order": {"agree": 0, "disagree": 0, "too_close_to_tell": 1}, "mean_difference": 0.035, "mean_absolute_difference_as_percent_of_the_mean_size": 1.0, "mean_absolute_difference_in_changes_between_members_as_percent_of_their_mean_size": null}, "rev-vdW-DF2 against r²SCAN+rVV10": {"on_each_member's_sign": {"agree": 2, "disagree": 0}, "on_each_pair's_order": {"agree": 0, "disagree": 0, "too_close_to_tell": 1}, "mean_difference": -0.1, "mean_absolute_difference_as_percent_of_the_mean_size": 2.9, "mean_absolute_difference_in_changes_between_members_as_percent_of_their_mean_size": null}, "ωB97M-V against r²SCAN+rVV10": {"on_each_member's_sign": {"agree": 2, "disagree": 0}, "on_each_pair's_order": {"agree": 0, "disagree": 0, "too_close_to_tell": 1}, "mean_difference": 0.225, "mean_absolute_difference_as_percent_of_the_mean_size": 6.6, "mean_absolute_difference_in_changes_between_members_as_percent_of_their_mean_size": null}, "RPBE against r²SCAN+rVV10": {"on_each_member's_sign": {"agree": 2, "disagree": 0}, "on_each_pair's_order": {"agree": 0, "disagree": 0, "too_close_to_tell": 1}, "mean_difference": -0.12, "mean_absolute_difference_as_percent_of_the_mean_size": 3.5, "mean_absolute_difference_in_changes_between_members_as_percent_of_their_mean_size": null}}}, {"quantity": "the largest rise on the whole way from the reactants to the products, any desorption included, in eV", "methods_and_checks": ["Plane-wave PAW DFT on slabs in the DFT code, with no zero-point terms. A learned potential proposed the structures, r²SCAN+rVV10 converged them, and any other method is a single point on those. This sort of step missed our check against measurements. Against 6 measured barriers to the desorption of H₂ from Si, Ge and diamond, and of HCl and HBr from Ge, with zero-point terms added and the lowest of our mechanisms for each, r²SCAN+rVV10 was off by 0.33 eV on average (15% of their mean size), and too high in 4. On the same structures the error was 0.34 eV (15%) in HSE06-D3(BJ), 0.43 eV (19%) in rev-vdW-DF2, 0.49 eV (21%) in RPBE. Of 8 differences over 0.3 eV between those cases, r²SCAN+rVV10 had the right sign in 8, and was off by 0.63 eV (39%) on average. Most of the references rest on desorption peaks with an assumed prefactor, and are uncertain by about 15%. The largest misses, on diamond, are each for one mechanism. RPBE has no dispersion term, so can put a state that dispersion binds, as it does a large adsorbed molecule, far too high. The methods' agreement is therefore also counted without it."], "members": [{"member": "(000-1) with bilayer steps, at an atom of a step's edge and a top atom bonded to it (Si–H and C–H)", "r²SCAN+rVV10": 3.41, "HSE06-D3(BJ)": 3.45, "rev-vdW-DF2": 3.31, "RPBE": 3.29, "ωB97M-V": 3.64}, {"member": "(0001) with bilayer steps, at an atom of a step's edge and a top atom bonded to it (C–H and Si–H)", "r²SCAN+rVV10": 3.43, "HSE06-D3(BJ)": 3.46, "rev-vdW-DF2": 3.33, "RPBE": 3.31, "ωB97M-V": 3.65}], "agreement": {"margin": 0.03, "all methods but RPBE": {"on_each_member's_sign": {"agree": 2, "disagree": 0}, "on_each_pair's_order": {"agree": 0, "disagree": 0, "too_close_to_tell": 1}}, "all methods": {"on_each_member's_sign": {"agree": 2, "disagree": 0}, "on_each_pair's_order": {"agree": 0, "disagree": 0, "too_close_to_tell": 1}}, "HSE06-D3(BJ) against r²SCAN+rVV10": {"on_each_member's_sign": {"agree": 2, "disagree": 0}, "on_each_pair's_order": {"agree": 0, "disagree": 0, "too_close_to_tell": 1}, "mean_difference": 0.035, "mean_absolute_difference_as_percent_of_the_mean_size": 1.0, "mean_absolute_difference_in_changes_between_members_as_percent_of_their_mean_size": null}, "rev-vdW-DF2 against r²SCAN+rVV10": {"on_each_member's_sign": {"agree": 2, "disagree": 0}, "on_each_pair's_order": {"agree": 0, "disagree": 0, "too_close_to_tell": 1}, "mean_difference": -0.1, "mean_absolute_difference_as_percent_of_the_mean_size": 2.9, "mean_absolute_difference_in_changes_between_members_as_percent_of_their_mean_size": null}, "ωB97M-V against r²SCAN+rVV10": {"on_each_member's_sign": {"agree": 2, "disagree": 0}, "on_each_pair's_order": {"agree": 0, "disagree": 0, "too_close_to_tell": 1}, "mean_difference": 0.225, "mean_absolute_difference_as_percent_of_the_mean_size": 6.6, "mean_absolute_difference_in_changes_between_members_as_percent_of_their_mean_size": null}, "RPBE against r²SCAN+rVV10": {"on_each_member's_sign": {"agree": 2, "disagree": 0}, "on_each_pair's_order": {"agree": 0, "disagree": 0, "too_close_to_tell": 1}, "mean_difference": -0.12, "mean_absolute_difference_as_percent_of_the_mean_size": 3.5, "mean_absolute_difference_in_changes_between_members_as_percent_of_their_mean_size": null}}}, {"quantity": "the reaction energy, in eV", "methods_and_checks": ["Plane-wave PAW DFT on slabs in the DFT code, with no zero-point terms. A learned potential proposed the structures, r²SCAN+rVV10 converged them, and any other method is a single point on those. This sort of step missed our check against measurements. Against 6 measured barriers to the desorption of H₂ from Si, Ge and diamond, and of HCl and HBr from Ge, with zero-point terms added and the lowest of our mechanisms for each, r²SCAN+rVV10 was off by 0.33 eV on average (15% of their mean size), and too high in 4. On the same structures the error was 0.34 eV (15%) in HSE06-D3(BJ), 0.43 eV (19%) in rev-vdW-DF2, 0.49 eV (21%) in RPBE. Of 8 differences over 0.3 eV between those cases, r²SCAN+rVV10 had the right sign in 8, and was off by 0.63 eV (39%) on average. Most of the references rest on desorption peaks with an assumed prefactor, and are uncertain by about 15%. The largest misses, on diamond, are each for one mechanism. RPBE has no dispersion term, so can put a state that dispersion binds, as it does a large adsorbed molecule, far too high. The methods' agreement is therefore also counted without it."], "members": [{"member": "(000-1) with bilayer steps, at an atom of a step's edge and a top atom bonded to it (Si–H and C–H)", "r²SCAN+rVV10": 2.94, "HSE06-D3(BJ)": 3.04, "rev-vdW-DF2": 2.76, "RPBE": 2.53, "ωB97M-V": 3.06}, {"member": "(0001) with bilayer steps, at an atom of a step's edge and a top atom bonded to it (C–H and Si–H)", "r²SCAN+rVV10": 3.03, "HSE06-D3(BJ)": 3.12, "rev-vdW-DF2": 2.84, "RPBE": 2.64, "ωB97M-V": 3.13}], "agreement": {"margin": 0.03, "all methods but RPBE": {"on_each_member's_sign": {"agree": 2, "disagree": 0}, "on_each_pair's_order": {"agree": 1, "disagree": 0}}, "all methods": {"on_each_member's_sign": {"agree": 2, "disagree": 0}, "on_each_pair's_order": {"agree": 1, "disagree": 0}}, "HSE06-D3(BJ) against r²SCAN+rVV10": {"on_each_member's_sign": {"agree": 2, "disagree": 0}, "on_each_pair's_order": {"agree": 1, "disagree": 0}, "mean_difference": 0.095, "mean_absolute_difference_as_percent_of_the_mean_size": 3.2, "mean_absolute_difference_in_changes_between_members_as_percent_of_their_mean_size": 11.1}, "rev-vdW-DF2 against r²SCAN+rVV10": {"on_each_member's_sign": {"agree": 2, "disagree": 0}, "on_each_pair's_order": {"agree": 1, "disagree": 0}, "mean_difference": -0.185, "mean_absolute_difference_as_percent_of_the_mean_size": 6.2, "mean_absolute_difference_in_changes_between_members_as_percent_of_their_mean_size": 11.1}, "ωB97M-V against r²SCAN+rVV10": {"on_each_member's_sign": {"agree": 2, "disagree": 0}, "on_each_pair's_order": {"agree": 1, "disagree": 0}, "mean_difference": 0.11, "mean_absolute_difference_as_percent_of_the_mean_size": 3.7, "mean_absolute_difference_in_changes_between_members_as_percent_of_their_mean_size": 22.2}, "RPBE against r²SCAN+rVV10": {"on_each_member's_sign": {"agree": 2, "disagree": 0}, "on_each_pair's_order": {"agree": 1, "disagree": 0}, "mean_difference": -0.4, "mean_absolute_difference_as_percent_of_the_mean_size": 13.4, "mean_absolute_difference_in_changes_between_members_as_percent_of_their_mean_size": 22.2}}}]}